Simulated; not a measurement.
{"formula": "BaSrO2", "space_group": "R-3m", "property": "point defect", "of": {"defect": "interstitial H"}, "method": {"name": "HSE06 supercell at one k-point, with the atoms held where r²SCAN left them after a search in PBEsol, and corrected for its size", "program": "VASP 6.6.1, with our DFT code for the band gap and the permittivities, and pydefect 0.10.1 for the correction", "known_error": "Hydrogen's levels were 0.09 eV from measured ones on average in eight semiconductors, though in wide gaps it came out deep where a shallow state is also seen."}, "notes": ["Charges from +1 to −1 were calculated, in a supercell of 48 atoms whose images lie 10.0 Å apart. There, at one mean-value k-point, away from Γ, VASP relaxed ten defect structures with PBEsol, and then, with r²SCAN, the best at each charge that the defect held. A relaxation stops, often at its first step in the second functional, once it is predicted to gain under 4 meV more in the first or 8 meV in the second, and that gain is counted. One that runs out of steps may have up to 50 meV left. The size correction (after Kumagai and Oba) uses a static permittivity of 28 to 29 by axis.", "Only its likeliest places were calculated, so a lower one may have been missed. Only the nearest neighbours are listed, so longer bonds may be left out.", "The remaining notes are on the crystal's structure and ground state.", "The gap in r²SCAN is typically 20 to 30% too narrow, by our tests."], "caution": "Some of these results are doubtful; see the notes after them.", "values": {"host_band_gap_eV": 4.0, "stable_charges": [1, -1], "transition_levels": [{"charges": "+1/-1", "above_valence_band_eV": 3.21, "below_conduction_band_eV": 0.79}]}, "structure": {"cell": {"a": 3.775, "c": 18.621}, "sites": [["Ba", "3a", 0, 0, 0], ["Sr", "3b", 0, 0, 0.5], ["O", "6c", 0, 0, 0.2448]], "relaxed_in": "r²SCAN", "starting_structure": "a calculated one from the Materials Project"}, "ground_state": {"method": "r²SCAN", "program": "our DFT code", "energy_above_hull_meV_per_atom": 23, "magnetic_order": "none"}, "notes_on_the_results": {"notes": ["VASP then ran HSE06 on three of the defect's structures and on the perfect cell, with the atoms held. Those are the states that were stable in r²SCAN or might become so, and the hybrid hasn't tested any other charge. The valence-band top is the perfect cell's highest level, moved by r²SCAN's step from its k-point to the true top, and the gap of 4.0 eV is HSE06's by our DFT code.", "As the Fermi level rises through the gap, the defect's charge goes from +1 to −1. (+1/−1) lies 3.21 eV above the valence-band top and 0.79 eV below the conduction-band bottom. It takes more than one electron at once (negative U), and there the charge 0 lies 0.78 eV higher by a hydrogen-like estimate.", "Counting from the valence-band top, the study from r²SCAN's energies, in the same gap, has (+1/−1) at 3.14 eV.", "At a charge of +1, it has 1 O at 0.96 Å. At a charge of −1, it has 1 Sr at 2.22 Å, 3 Ba at 2.29 to 2.32 Å and 4 O at 2.55 to 2.67 Å.", "HSE06 often makes so wide a gap too narrow, by a few tenths of an eV or, in the widest, by over 2 eV, so levels may lie further from one edge or both than is given, and one just inside the true gap may be missed.", "The remaining notes are on the crystal's structure and ground state.", "Learned potentials relaxed some other structures of this formula and put them higher, and DFT didn't calculate them, so one may still be lower."]}, "run_times": {"this_property": ["Our DFT code, r²SCAN single point (4 atoms, 108 k-points): 3 s on 4 vCPUs (Intel Xeon 6975P-C).", "Our DFT code, HSE06 single point (4 atoms, 64 k-points): 4 s on 16 vCPUs (AMD EPYC).", "Our DFT code, r²SCAN single point with band energies (4 atoms, 256 k-points, bands at 4 k-points): 4 s on 4 vCPUs (AMD EPYC 9R45).", "Our DFT code, r²SCAN DFPT Γ-point phonons, permittivity and Born charges with their ground state (4 atoms, 108 k-points, further k-points of its own for the field's response): 30 s on 4 vCPUs (Intel Xeon Platinum 8259CL).", "pydefect, finite-size charge corrections, 12 runs: 2 to 4 s each on 4 vCPUs (Intel Xeon), summing to 30 s.", "Its runs, timed or not, include those on the perfect crystal, and the semilocal search for the defect's structures."]}}